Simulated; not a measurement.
{"formula": "C10H8I2N2Pd", "space_group": "C2/c", "property": "Bader charges", "method": {"name": "r²SCAN+rVV10, with Bader's analysis of the density", "program": "our DFT code", "known_error": "In our tests on over 100 crystals, our DFT code's and VASP's mean charges of an element differed by 0.01 e in the median, and by about 0.3 e at most, in perchlorates, where our DFT code's match a calculation with all the electrons."}, "notes": ["Sites are numbered by element in the order of the structure's list, and are given only where an element's atoms differ by 0.05 e or more.", "A Bader charge is not an oxidation state: in a salt it's usually smaller, and in an alloy it also counts how the atoms share the space.", "Our own script averages the atoms' charges, and gives any maximum of the density on a bond between two like atoms of a non-metal or metalloid to those atoms.", "The values leave out spin–orbit coupling."], "caution": "The crystal's structure or ground state is in some doubt; see the notes after the results.", "structure": {"cell": {"a": 16.967, "b": 9.809, "c": 7.356, "beta": 109.38}, "sites": [["N", "8f", 0.0759, 0.0302, 0.3801], ["H", "8f", 0.0545, 0.3121, 0.8583], ["H", "8f", 0.1782, 0.1388, 0.5467], ["H", "8f", 0.1947, 0.2975, 0.1023], ["H", "8f", 0.2607, 0.0668, 0.1934], ["Pd", "4e", 0, 0.1924, 0.25], ["C", "8f", 0.0414, 0.0941, 0.8226], ["C", "8f", 0.0833, 0.2135, 0.9015], ["C", "8f", 0.153, 0.0371, 0.509], ["C", "8f", 0.1623, 0.2052, 0.0378], ["C", "8f", 0.1984, 0.0781, 0.0901], ["I", "8f", 0.1012, 0.3831, 0.4351]], "relaxed_in": "r²SCAN+rVV10", "starting_structure": "a measured one from the Crystallography Open Database"}, "values": {"mean_charges_e": {"N": -1.27, "H": 0.1, "Pd": 0.49, "C": 0.19, "I": -0.35}, "charges_of_unlike_sites_e": {"C1": 0.5, "C2": 0.0, "C3": 0.51, "C4": -0.01, "C5": -0.02}, "mean_basin_volumes_Å3": {"N": 11.8, "H": 6.3, "Pd": 19.2, "C": 10.2, "I": 46.7}}, "ground_state": {"method": "r²SCAN+rVV10", "program": "our DFT code", "energy_above_hull_meV_per_atom": 225, "magnetic_order": "none"}, "notes_on_the_results": {"notes": ["The remaining notes are on the crystal's structure and ground state.", "In our tests on crystals of molecules, so narrow a gap in r²SCAN+rVV10 was typically 25 to 40% narrower than HSE06's."]}, "run_times": {"this_property": ["Our DFT code, r²SCAN+rVV10 single point with Bader charges (46 atoms, 72 k-points): 50 s on 16 vCPUs (Intel Xeon)."]}}